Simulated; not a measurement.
{"formula": "Ba3AlN3", "space_group": "P6_3/m", "property": "lattice thermal conductivity", "of": {"temperature_K": 600}, "method": {"name": "the phonons' Boltzmann equation with three-phonon, four-phonon and isotope scattering, and wave-like tunnelling between branches, on forces from r²SCAN", "program": "The DFT code, phono3py 4.13 and FourPhonon 1.3, with our own scripts for the force constants", "known_error": "In our test of r²SCAN near 300 K on 7 crystals with such strongly damped phonons, it was typically a factor of 1.4 from the measured value, and mostly too low."}, "notes": ["The crystal is taken as perfectly ordered, and any mixing of its elements on one kind of site, as in a solid solution, would usually lower the conductivity, and greatly if their masses differ widely.", "The conductivity is a mean over directions, for the perfect lattice as it is at 0 K, whether or not that survives to this temperature.", "The force constants were fitted to the forces in 86 randomly displaced supercells, with Born charges found by perturbation theory with r²SCAN.", "The strongest bonds set the cubic forces' share, which says little of a loosely held atom.", "The carriers' medians are weighted by the heat that each mode carries, and that of the free path needn't be the product of the other two. These medians follow whichever modes still carry the heat, so more scattering can raise them.", "Branches are counted from the lowest at each wavevector.", "The phonons' mesh has 539 wavevectors, and a listed mode's share of the heat is that of all its equivalent wavevectors together. The modes nearest Γ also stand for the longer waves that the mesh misses, so their shares, and those of the lowest frequencies, depend on the mesh. The four-phonon rates are sampled at random, so the lifetime and share of a mode that is scattered mostly that way can be far off.", "Tunnelling between branches is in the conductivity, and is left out of the shares of the heat and of the medians.", "Wavevectors q are in the reciprocal axes of the conventional cell."], "caution": "Some of these results are doubtful; see the notes after them.", "values": {"conductivity_W_per_m_K": 1.3, "conductivity_by_axis_W_per_m_K": {"a": 1.1, "b": 1.1, "c": 1.8}, "isotopically_pure_conductivity_W_per_m_K": 1.3, "conductivity_in_100_nm_grains_W_per_m_K": 1.1, "conductivity_by_axis_within_one_100_nm_grain_W_per_m_K": {"a": 0.86, "b": 0.86, "c": 1.6}, "frequency_below_which_heat_is_carried_in_100_nm_grains_cm-1": {"50%": 43, "90%": 222}, "percent_of_heat_by_the_lowest_three_branches_in_100_nm_grains": 61, "lattice_thermal_diffusivity_mm2_per_s": 0.78, "isochoric_heat_capacity_MJ_per_m3_K": 1.7, "heat_carriers": {"median_free_path_nm": 11, "median_speed_km_per_s": 1.9, "median_lifetime_ps": 6.0, "percent_of_heat_capacity_that_carries_half_the_heat": 1.1}, "frequency_below_which_heat_is_carried_cm-1": {"50%": 34, "90%": 201}, "percent_of_heat_by_frequency_cm-1": {"0 to 25": 32, "25 to 50": 36, "50 to 75": 11, "75 to 100": 7, "100 to 125": 2, "125 to 150": 0, "150 to 175": 0, "175 to 200": 1, "200 to 225": 3, "225 to 250": 2, "over 250": 5}, "percent_of_heat_by_branch": {"1": 16, "2": 35, "3": 18, "4": 4, "5": 3, "6": 1, "7 to 42": 22}, "modes_that_carry_the_most_heat": [{"branch": 2, "at": "q = (1/7, 0, 0)", "equivalent_wavevectors": 6, "frequency_cm-1": 15, "speed_km_per_s": 2.1, "lifetime_ps": 86, "percent_of_heat": 10.5}, {"branch": 3, "at": "q = (1/7, 0, 1/11)", "equivalent_wavevectors": 12, "frequency_cm-1": 32, "speed_km_per_s": 3.8, "lifetime_ps": 9.3, "percent_of_heat": 5.6}, {"branch": 2, "at": "q = (1/7, 0, 1/11)", "equivalent_wavevectors": 12, "frequency_cm-1": 17, "speed_km_per_s": 1.8, "lifetime_ps": 24, "percent_of_heat": 3.4}, {"branch": 3, "at": "q = (1/7, 0, 0)", "equivalent_wavevectors": 6, "frequency_cm-1": 20, "speed_km_per_s": 2.8, "lifetime_ps": 16, "percent_of_heat": 3.3}, {"branch": 2, "at": "q = (0, 0, 1/11)", "equivalent_wavevectors": 2, "frequency_cm-1": 12, "speed_km_per_s": 2.2, "lifetime_ps": 84, "percent_of_heat": 2.9}, {"branch": 1, "at": "q = (0, 0, 1/11)", "equivalent_wavevectors": 2, "frequency_cm-1": 12, "speed_km_per_s": 2.2, "lifetime_ps": 84, "percent_of_heat": 2.9}, {"branch": 2, "at": "q = (1/7, 1/7, 0)", "equivalent_wavevectors": 6, "frequency_cm-1": 25, "speed_km_per_s": 2.1, "lifetime_ps": 28, "percent_of_heat": 2.4}, {"branch": 2, "at": "q = (1/7, 0, 2/11)", "equivalent_wavevectors": 12, "frequency_cm-1": 26, "speed_km_per_s": 1.9, "lifetime_ps": 17, "percent_of_heat": 2.1}], "heat_capacity_weighted_anharmonic_linewidth_percent_of_frequency": 7.7, "cubic_forces_at_classical_thermal_displacements_percent_of_harmonic": 27, "four_phonon_percent_of_heat_carrying_phonons_scattering": 19, "tunnelling_percent_of_conductivity": 22}, "structure": {"cell": {"a": 8.16, "c": 5.632}, "sites": [["Ba", "6h", 0.3623, 0.0647, 0.25], ["Al", "2c", "1/3", "2/3", 0.25], ["N", "6h", 0.1211, 0.6915, 0.25]], "relaxed_in": "r²SCAN", "starting_structure": "a calculated one from the Materials Project"}, "ground_state": {"method": "r²SCAN", "program": "dft", "energy_above_hull_meV_per_atom": 79, "magnetic_order": "none"}, "notes_on_the_results": {"notes": ["The conductivity would be 21% higher without four-phonon scattering, and unchanged in the relaxation-time approximation.", "Our own correction for the longest sound waves, which phono3py's mesh samples poorly, gives 11% of the conductivity.", "The grains' walls are taken to scatter every phonon. The conductivity in grains includes 0.29 W/(m K) of tunnelling, which was calculated again with the walls' scattering added to the modes' widths. The values by axis within one grain include tunnelling.", "Tunnelling isn't calculated again for the mean values without four-phonon scattering and with one isotope of each element, but is held at 0.29 W/(m K).", "By the fitted force constants, the lowest optical mode at Γ is 61 cm⁻¹, moving the atoms mostly perpendicular to c, with 97% of its kinetic energy on Ba; and the lowest mode of the waves that double the cell, at M, is 32 cm⁻¹, moving the atoms mostly perpendicular to c, with 87% of its kinetic energy on Ba. Under 40 cm⁻¹ the fit can be off by tens of cm⁻¹, and can hide a weak instability. A mode can be low because its atoms are heavy, so these shares needn't show which atom is held most loosely.", "At 600 K its phonons are strongly damped. Heat then also shifts their frequencies, which is left out, and can change the value by a third or more.", "A separate calculation of its harmonic spectrum, by frozen waves, found no imaginary mode at its own wavevectors.", "The remaining notes are on the crystal's structure and ground state.", "Another structure of this formula, one built by analogy with a form of Ca₃AlN₃, in space group P2_1/c, lies 22 meV per atom below the crystal.", "At its size, the gap in r²SCAN is typically 20 to 40% too narrow, by our tests, and can be under half the real one."]}, "run_times": {"this_property": ["Drawing of randomly displaced supercells: 2 s on 4 vCPUs (Intel Xeon).", "r²SCAN single point, 86 runs: from 7 s (56 atoms, 4 k-points) to 30 s (70 atoms, 2×2×2 k-mesh) on 16 vCPUs (AMD EPYC), summing to 22 min.", "r²SCAN single point, 4 runs (42 atoms, 6 k-points): 19 to 24 s each on 4 vCPUs (AMD EPYC), summing to 85 s.", "r²SCAN DFPT permittivity and Born charges with their ground state (14 atoms, 175 k-points, further k-points of its own for the field's response): 46 s on 16 vCPUs (AMD EPYC).", "phono3py and FourPhonon, phonon Boltzmann transport with three-phonon scattering and randomly sampled four-phonon processes, after a fit of force constants to given forces (14 atoms, 539 three-phonon q-points): 2.1 min on 16 vCPUs (Intel Xeon).", "Together these used 6.6 vCPU-hours."]}}